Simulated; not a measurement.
{"formula": "CsCdRhBr6", "space_group": "P312", "property": "orbital make-up of the electronic states", "method": {"name": "r²SCAN+rVV10, with Löwdin's projections of the states", "program": "our DFT code", "known_error": "In our tests on 61 crystals, our DFT code and VASP agreed within 0.05 eV on a centre and 1 point on a share nine times in ten, but another choice of orbitals often changes a share by 10 to 60% of itself, and typically moves a centre by 0.1 eV, or by 0.3 for an early metal's d and 0.7 for a metal's p."}, "notes": ["Our DFT code projects the states on free atoms' orbitals, made orthogonal by Löwdin's method, and our own script averages over energy, so counts and shares are approximate.", "A shell's centre is the mean energy of the middle 80% of its filled states, over all its element's atoms, and its marks are the means around their 10% and 90% points. Its count includes its share of the bonds, so a formally empty shell has one too.", "In our tests against measurement (in arXiv:1505.05245 and arXiv:2007.11150), r²SCAN put the d states of Zn and Cd 1.6 to 3.2 eV too high.", "Energies are from the valence-band top, and states are counted down to −12 eV, or −17 for Cs 5p, Cd 4d and Br 4p. A shell may have gaps between its marks, so its centre is a mean and needn't be a level. Weight in a distant band can pull a mark far out, and the centre too.", "The shares of the highest filled and the lowest empty state are means over any states that are degenerate with them. Those within 0.3 eV can differ, since a flatter band nearby can outweigh that state.", "The rest of the states lies in shells that aren't named, such as most elements' outer s, or in no orbital, as between the atoms. Most metals' empty p shells aren't projected on, so their neighbours' counts and shares take in part of that weight.", "The empty d shell of Cs isn't projected on, so the other atoms' shares take in part of that weight.", "These states are calculated without spin–orbit coupling, which would split Br 4p and Cs 5p.", "The remaining notes are on the crystal's structure and ground state.", "In our tests on compounds of Rh, Ir, Pd, Pt or Au with oxygen or a halogen, the gap in r²SCAN+rVV10 was typically 30 to 50% narrower than HSE06's, which may itself be too wide."], "values": {"filled_shells": {"Cs 5p": {"electrons_per_atom": 6.0, "centre_eV": -7.29, "lower_mark_eV": -7.4, "upper_mark_eV": -7.2}, "Cd 4d": {"electrons_per_atom": 10.0, "centre_eV": -7.35, "lower_mark_eV": -7.5, "upper_mark_eV": -7.1}, "Rh 4d": {"electrons_per_atom": 7.8, "centre_eV": -1.84, "lower_mark_eV": -3.8, "upper_mark_eV": -0.1}, "Br 4p": {"electrons_per_atom": 5.4, "centre_eV": -1.97, "lower_mark_eV": -3.9, "upper_mark_eV": -0.4}}, "shares_within_0.3_eV_of_the_valence_band_top_percent": {"Rh 4d": 52, "Br 4p": 47, "the rest": 1}, "shares_within_0.3_eV_of_the_conduction_band_bottom_percent": {"Rh 4d": 48, "Br 4p": 46, "the rest": 6}, "shares_of_the_highest_filled_state_percent": {"Rh 4d": 52, "Br 4p": 47, "the rest": 1}, "shares_of_the_lowest_empty_state_percent": {"Rh 4d": 49, "Br 4p": 45, "the rest": 6}}, "structure": {"cell": {"a": 6.788, "c": 8.079}, "sites": [["Cs", "1a", 0, 0, 0], ["Cd", "1d", "1/3", "2/3", 0.5], ["Rh", "1f", "2/3", "1/3", 0.5], ["Br", "6l", 0.3749, 0.0304, 0.6811]], "relaxed_in": "r²SCAN+rVV10", "starting_structure": "a calculated one from the Alexandria database"}, "ground_state": {"method": "r²SCAN+rVV10", "program": "our DFT code", "energy_above_hull_meV_per_atom": 64, "magnetic_order": "none"}, "notes_on_the_results": {"notes": ["The highest energy at which Cs 5p holds most of the states is −7.21 eV, and the next band begins 2.70 eV above that."]}, "run_times": {"this_property": ["Our DFT code, r²SCAN+rVV10 single point with density of states (9 atoms, 75 k-points, 700-point k-mesh for the density of states): 12 s on 16 vCPUs (AMD EPYC)."]}}